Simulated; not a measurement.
{"material": "Nb(110) on ZrO₂(001) (baddeleyite structure)", "family": "metal films on oxides and halides", "design": {"metal": "Nb(110)", "substrate": "ZrO2(001)"}, "interface": "Nb(110) on ZrO₂(001) (baddeleyite structure)", "metal_structure": "bcc", "model": "A clean film on a clean face, at 0 K. It is strained to a common cell with at least six of its atoms to a layer, and never to a smaller one or a multiple of that, even where the two lattices match, so it usually meets the face at many different sites. The work of adhesion is the work to part them, or twice the metal's surface energy if that is less. The contact angle follows from it by the Young–Dupré equation.", "method": "r²SCAN+rVV10 with PAW at 450 eV, in the DFT code. The learned potential PET-MAD searched for the face's reconstruction and the film's placing, and DFT relaxed the lowest that it found, with the ceramic's lower half held and the film's outer layers rigid. There is no dipole correction. Each material's crystal and surface energy, and an insulator's band edges, were calculated once beforehand, and aren't among this design's timed runs.", "check_against_measurements": {"summary": "The work of adhesion was compared with published wetting, mostly read at second hand (Harding 1970, Ogino 1973, Li 1992, Gladkikh 2015, and others). Nearly all is of liquid drops, whose works were divided by 0.78, the median ratio of the liquids' measured tensions to the calculated surface energies. On 46 pairs, changes were 0.73 J/m² off, against 0.84 for predicting none, but changes of substrate alone were no better than predicting none, and Fe, Co and Ni on silica came out about 1 J/m² too low. So the least change is supported only for a change of metal. A single contact angle, fitted to all pairs, does better, at 0.60. Pairs that reacted in the laboratory were left out, though some are allowed here, such as Ti on MgO. The angle was not scored, and the height and the barrier are unchecked. Three pairs that were found later, on Y₂O₃ and BaTiO₃, were missed by 0.4 to 0.6 J/m², and leave those figures nearly as they are. Only 16 of the listed crystals were compared, so the rest are unchecked, as are films of Sb, Bi and compounds.", "properties": {"work of adhesion": {"bar": "missed, with an error in a change of 0.73 J/m² where at most 0.45 was allowed, and 73% of signs right where 80% were needed", "least_change_taken_as_resolved": "0.8 J/m²"}}, "failed": {"a work of adhesion's change between two substrates": "an error in a change of 0.68 J/m², against a bar of 0.45 and 0.60 for predicting no change"}}, "work_of_adhesion_J_per_m2": 2.42, "work_to_part_J_per_m2": 2.42, "work_to_part_before_sides_relax_J_per_m2": 3.32, "work_to_part_by_PET_MAD_J_per_m2": 2.0, "given_back_as_sides_relax_J_per_m2": {"film": 0.17, "ceramic": 0.73}, "contact_angle_degrees": 91, "metal_surface_energy_J_per_m2": 2.48, "ceramic_surface_energy_mean_of_both_faces_J_per_m2": 1.85, "first_layer_above_highest_ceramic_atom_angstrom": 1.42, "first_layer_to_nearest_ceramic_atom": {"Nb–O": {"least_angstrom": 2.12, "mean_angstrom": 2.22, "film_atoms": 11, "film_atoms_near_the_least": 11, "near_means_within_angstrom": 0.35}, "Nb–Zr": {"least_angstrom": 2.84, "mean_angstrom": 3.14, "film_atoms": 11, "film_atoms_near_the_least": 8, "near_means_within_angstrom": 0.35}}, "in_the_top_angstrom_of_a_cell_of_the_bare_face": "2 O and 1 Zr", "area_angstrom2": 80.5, "film_principal_strains": [-0.0042, -0.0426], "angle_as_laid_between_film_shortest_in_plane_bond_and_face_shortest_repeat_degrees": 9.6, "k_mesh": [5, 2, 1], "electron_barrier_with_HSE06_edges_eV": 1.03, "ceramic_HSE06_gap_on_its_mesh_eV": 5.23, "barrier_range_over_the_middle_atoms_eV": 0.55, "barrier_definition": "The bulk's HSE06 conduction edge, lined up on the electrostatic potential at the slab's middle atoms, less the slab's r²SCAN+rVV10 Fermi level. The range is the span of those atoms' line-ups. That span is between single sites of a thin, relaxed slab, and isn't the mean's error. In 173 test designs the innermost atoms alone moved the mean by at most about 0.25 eV.", "bulk_HSE06_and_r2SCAN_edges_seconds_on_16_CPUs": 103, "crystals": ["ZrO₂ is indexed in P21/c, with a = 5.131 Å, b = 5.232 Å, c = 5.290 Å, β = 99.2°, as DFT relaxed it."], "structure_relaxed_by_PET_MAD": {"cell_angstrom": [[0.0, 5.232, 0.0], [-15.392, 0.0, 0.0], [0.0, 0.0, 29.929]], "elements": ["O", "O", "O", "O", "O", "O", "Zr", "Zr", "Zr", "Zr", "Zr", "Zr", "O", "O", "O", "O", "O", "O", "O", "O", "O", "O", "O", "O", "Zr", "Zr", "Zr", "Zr", "Zr", "Zr", "O", "O", "O", "O", "O", "O", "O", "O", "O", "O", "O", "O", "Zr", "Zr", "Zr", "Zr", "Zr", "Zr", "O", "O", "O", "O", "O", "O", "O", "O", "O", "O", "O", "O", "Zr", "Zr", "Zr", "Zr", "Zr", "Zr", "O", "O", "O", "O", "O", "O", "Nb", "Nb", "Nb", "Nb", "Nb", "Nb", "Nb", "Nb", "Nb", "Nb", "Nb", "Nb", "Nb", "Nb", "Nb", "Nb", "Nb", "Nb", "Nb", "Nb", "Nb", "Nb", "Nb", "Nb", "Nb", "Nb", "Nb", "Nb", "Nb", "Nb", "Nb", "Nb", "Nb", "Nb", "Nb", "Nb", "Nb", "Nb", "Nb", "Nb", "Nb", "Nb", "Nb", "Nb"], "positions_angstrom": [[-8.759, 1.522, 5.5], [-3.629, 1.522, 5.5], [-13.89, 1.522, 5.5], [-6.431, 4.196, 5.853], [-1.3, 4.196, 5.853], [-11.561, 4.196, 5.853], [-9.981, 0.241, 6.418], [-4.851, 0.241, 6.418], [-15.112, 0.241, 6.418], [-7.605, 2.786, 6.655], [-2.474, 2.786, 6.655], [-12.736, 2.786, 6.655], [-6.096, 1.551, 7.164], [-0.965, 1.551, 7.164], [-11.226, 1.551, 7.164], [-9.188, 3.913, 7.59], [-4.058, 3.913, 7.59], [-14.319, 3.913, 7.59], [-8.831, 1.223, 8.071], [-3.7, 1.223, 8.071], [-13.962, 1.223, 8.071], [-6.849, 3.55, 8.598], [-1.718, 3.55, 8.598], [-11.979, 3.55, 8.598], [-5.176, 2.394, 9.004], [-0.045, 2.394, 9.004], [-10.307, 2.394, 9.004], [-8.047, 4.996, 9.369], [-2.917, 4.996, 9.369], [-13.178, 4.996, 9.369], [-6.39, 0.945, 9.763], [-1.259, 0.945, 9.763], [-11.52, 0.945, 9.763], [-9.638, 3.881, 10.402], [-4.507, 3.881, 10.402], [-14.768, 3.881, 10.402], [-9.163, 1.326, 10.724], [-4.047, 1.323, 10.695], [-14.305, 1.336, 10.74], [-7.235, 4.221, 11.254], [-2.136, 4.288, 11.272], [-12.405, 4.274, 11.274], [-5.616, 0.218, 11.633], [-0.476, 0.226, 11.655], [-10.759, 0.231, 11.635], [-8.487, 2.837, 12.034], [-3.334, 2.821, 12.001], [-13.652, 2.861, 12.06], [-6.909, 1.515, 12.619], [-1.658, 1.67, 12.443], [-11.978, 1.653, 12.467], [-9.975, 3.995, 12.955], [-4.917, 3.921, 12.995], [-15.176, 4.013, 13.079], [-9.577, 1.36, 13.407], [-4.465, 1.297, 13.305], [-14.696, 1.374, 13.469], [-7.592, 3.654, 13.912], [-2.537, 3.579, 13.878], [-12.753, 3.665, 13.895], [-5.955, 2.459, 14.302], [-0.935, 2.449, 14.363], [-11.149, 2.489, 14.281], [-8.781, 5.095, 14.585], [-3.775, 5.012, 14.559], [-13.922, 5.104, 14.674], [-7.184, 1.291, 15.632], [-2.167, 0.928, 15.034], [-12.244, 1.024, 15.264], [-5.455, 4.154, 15.679], [-15.077, 3.514, 15.809], [-10.272, 3.971, 15.455], [-15.272, 6.994, 17.345], [-13.99, 4.502, 17.47], [-12.551, 7.338, 17.163], [-18.029, 6.46, 17.048], [-16.719, 4.131, 17.27], [-20.875, 5.92, 17.072], [-19.456, 3.501, 17.308], [-23.673, 5.744, 17.355], [-22.276, 8.449, 17.14], [-26.517, 5.151, 17.056], [-25.178, 8.067, 17.242], [-14.617, 8.4, 19.692], [-13.183, 6.058, 19.69], [-11.778, 3.672, 19.626], [-17.43, 7.917, 19.665], [-16.052, 5.536, 19.692], [-20.212, 7.431, 19.627], [-18.82, 5.057, 19.634], [-22.993, 6.992, 19.626], [-21.585, 4.589, 19.605], [-25.827, 6.508, 19.639], [-24.411, 4.124, 19.65], [-15.312, 6.976, 22.099], [-13.913, 4.598, 22.099], [-12.513, 7.452, 22.099], [-18.11, 6.501, 22.099], [-16.711, 4.122, 22.099], [-20.909, 6.025, 22.099], [-19.51, 3.647, 22.099], [-23.708, 5.55, 22.099], [-22.308, 8.404, 22.099], [-26.506, 5.074, 22.099], [-25.107, 7.928, 22.099], [-14.612, 8.404, 24.429], [-13.213, 6.025, 24.429], [-11.814, 3.647, 24.429], [-17.411, 7.928, 24.429], [-16.012, 5.55, 24.429], [-20.209, 7.452, 24.429], [-18.81, 5.074, 24.429], [-23.008, 6.976, 24.429], [-21.609, 4.598, 24.429], [-25.806, 6.501, 24.429], [-24.407, 4.122, 24.429]]}, "structure_relaxed_by_DFT": {"cell_angstrom": [[0.0, 5.232, 0.0], [-15.392, 0.0, 0.0], [0.0, 0.0, 29.929]], "elements": ["O", "O", "O", "O", "O", "O", "Zr", "Zr", "Zr", "Zr", "Zr", "Zr", "O", "O", "O", "O", "O", "O", "O", "O", "O", "O", "O", "O", "Zr", "Zr", "Zr", "Zr", "Zr", "Zr", "O", "O", "O", "O", "O", "O", "O", "O", "O", "O", "O", "O", "Zr", "Zr", "Zr", "Zr", "Zr", "Zr", "O", "O", "O", "O", "O", "O", "O", "O", "O", "O", "O", "O", "Zr", "Zr", "Zr", "Zr", "Zr", "Zr", "O", "O", "O", "O", "O", "O", "Nb", "Nb", "Nb", "Nb", "Nb", "Nb", "Nb", "Nb", "Nb", "Nb", "Nb", "Nb", "Nb", "Nb", "Nb", "Nb", "Nb", "Nb", "Nb", "Nb", "Nb", "Nb", "Nb", "Nb", "Nb", "Nb", "Nb", "Nb", "Nb", "Nb", "Nb", "Nb", "Nb", "Nb", "Nb", "Nb", "Nb", "Nb", "Nb", "Nb", "Nb", "Nb", "Nb", "Nb"], "positions_angstrom": [[-8.759, 1.522, 5.5], [-3.629, 1.522, 5.5], [-13.89, 1.522, 5.5], [-6.431, 4.196, 5.853], [-1.3, 4.196, 5.853], [-11.561, 4.196, 5.853], [-9.981, 0.241, 6.418], [-4.851, 0.241, 6.418], [-15.112, 0.241, 6.418], [-7.605, 2.786, 6.655], [-2.474, 2.786, 6.655], [-12.736, 2.786, 6.655], [-6.096, 1.551, 7.164], [-0.965, 1.551, 7.164], [-11.226, 1.551, 7.164], [-9.188, 3.913, 7.59], [-4.058, 3.913, 7.59], [-14.319, 3.913, 7.59], [-8.831, 1.223, 8.071], [-3.7, 1.223, 8.071], [-13.962, 1.223, 8.071], [-6.849, 3.55, 8.598], [-1.718, 3.55, 8.598], [-11.979, 3.55, 8.598], [-5.176, 2.394, 9.004], [-0.045, 2.394, 9.004], [-10.307, 2.394, 9.004], [-8.047, 4.996, 9.369], [-2.917, 4.996, 9.369], [-13.178, 4.996, 9.369], [-6.39, 0.945, 9.763], [-1.259, 0.945, 9.763], [-11.52, 0.945, 9.763], [-9.638, 3.881, 10.402], [-4.507, 3.881, 10.402], [-14.768, 3.881, 10.402], [-9.166, 1.326, 10.704], [-4.058, 1.324, 10.67], [-14.309, 1.333, 10.71], [-7.22, 4.196, 11.222], [-2.128, 4.278, 11.24], [-12.393, 4.261, 11.238], [-5.614, 0.204, 11.649], [-0.471, 0.224, 11.668], [-10.762, 0.235, 11.657], [-8.482, 2.832, 12.053], [-3.318, 2.816, 12.006], [-13.634, 2.851, 12.064], [-6.943, 1.443, 12.652], [-1.678, 1.644, 12.416], [-12.003, 1.621, 12.468], [-9.952, 4.022, 12.93], [-4.902, 3.929, 12.977], [-15.16, 4.014, 13.049], [-9.598, 1.393, 13.394], [-4.457, 1.303, 13.28], [-14.71, 1.378, 13.441], [-7.571, 3.64, 13.89], [-2.513, 3.589, 13.846], [-12.717, 3.681, 13.847], [-5.923, 2.463, 14.31], [-0.913, 2.461, 14.363], [-11.121, 2.532, 14.313], [-8.682, 5.155, 14.541], [-3.735, 5.032, 14.548], [-13.879, 5.11, 14.63], [-7.153, 1.341, 15.635], [-2.129, 0.919, 15.015], [-12.237, 1.046, 15.226], [-5.454, 4.158, 15.646], [-15.111, 3.59, 15.771], [-10.179, 4.021, 15.408], [-15.266, 7.04, 17.296], [-13.983, 4.562, 17.416], [-12.529, 7.412, 17.15], [-18.032, 6.485, 17.047], [-16.741, 4.133, 17.222], [-20.844, 5.94, 17.034], [-19.448, 3.547, 17.256], [-23.675, 5.78, 17.322], [-22.294, 8.479, 17.105], [-26.536, 5.193, 17.013], [-25.178, 8.118, 17.199], [-14.62, 8.418, 19.635], [-13.181, 6.084, 19.624], [-11.793, 3.704, 19.575], [-17.442, 7.947, 19.607], [-16.051, 5.57, 19.618], [-20.22, 7.442, 19.555], [-18.823, 5.082, 19.578], [-23.009, 7.044, 19.569], [-21.605, 4.618, 19.546], [-25.816, 6.542, 19.572], [-24.425, 4.17, 19.583], [-15.318, 7.001, 21.984], [-13.919, 4.623, 21.984], [-12.52, 7.477, 21.984], [-18.117, 6.525, 21.984], [-16.717, 4.147, 21.984], [-20.915, 6.05, 21.984], [-19.516, 3.671, 21.984], [-23.714, 5.574, 21.984], [-22.314, 8.428, 21.984], [-26.512, 5.098, 21.984], [-25.113, 7.952, 21.984], [-14.618, 8.428, 24.315], [-13.219, 6.05, 24.315], [-11.82, 3.671, 24.315], [-17.417, 7.952, 24.315], [-16.018, 5.574, 24.315], [-20.216, 7.477, 24.315], [-18.816, 5.098, 24.315], [-23.014, 7.001, 24.315], [-21.615, 4.623, 24.315], [-25.813, 6.525, 24.315], [-24.413, 4.147, 24.315]]}, "notes_on_the_results": {"warnings": ["The ceramic's top, from which the height is taken, is at its highest O, and 0.23 Å above the bare face's. Of the atoms in its outer 1 Å, 3 of 6 O have risen by 0.11 to 0.43 Å and 2 of 6 O have sunk by 0.13 to 0.19 Å. The rest have kept their heights within 0.1 Å."]}, "run_times": ["search of a film's placings with PET-MAD (116 atoms): 98 s on 16 vCPUs (AMD EPYC).", "r²SCAN+rVV10 relaxation of a slab, 5 runs (44 to 116 atoms): 27 to 313 s each on 16 vCPUs (AMD EPYC).", "r²SCAN+rVV10 levels of a slab (116 atoms): 107 s on 16 vCPUs (AMD EPYC)."]}